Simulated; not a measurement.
{"formula": "CeCoSi", "space_group": "P4/nmm", "property": "optical response and colour of a metal", "method": {"name": "r²SCAN", "program": "dft", "known_error": "In our tests on 21 metals, its reflectance near 633 nm missed the measured one by 4 percentage points in the median, but by 19 to 28 in copper, TiN and AuAl₂, and in an earlier test by 38 in VN."}, "notes": ["The spectrum is that of independent particles, without local fields or spin–orbit coupling. The free electrons' damping isn't calculated, but taken as 0.1 eV. The transitions between bands are smeared by 0.1 eV, and their lifetimes, which would smooth peaks and dips, are left out.", "A reflectance is a flat surface's at normal incidence, and the colour is that of its mirror reflection in daylight. They and ε are means over polarisations. The film is free-standing and has that mean ε, and the sunlight is AM1.5G. The sphere is far smaller than the wavelength, and a value for a range is a mean over photon energy.", "These are the figures of the magnetic order that is given, and can change much with that order. The plasma energy and colour can be far off if the moments are false. Correlation, which makes the electrons of a narrow f band heavier, is left out, so the real plasma energies are probably lower. r²SCAN misplaces the f levels of Ce, so the transitions from or to them are unreliable.", "The lowest plasmon is taken as the first energy at which ε₁ rises through zero with an ε₂ under 2, or under 5 if that zero is sharp. The strongest peak of energy loss can lie far higher. Over 8 eV ε₁ often grazes zero, so the plasmon can be many eV wide, and another zero could have counted. Its energy hasn't been tested against measurement.", "The remaining notes are on the crystal's structure and ground state.", "r²SCAN leaves the 4f electron of trivalent Ce at the Fermi level, which can make an insulator a metal. A partly filled 4f shell has several states in r²SCAN, and a calculation can end in one that is up to 0.1 eV per atom above the lowest.", "r²SCAN can give a metal moments that are too large, or that the real one lacks, and can choose the wrong order."], "caution": "The crystal's structure or ground state is in some doubt; see the notes after the results.", "values": {"unscreened_plasma_energy_of_free_electrons_eV": 2.96, "least_unscreened_plasma_energy_over_polarisations_eV": 2.26, "polarisation_of_plasmon_and_onset": "across c", "lowest_plasmon_eV": 15.13, "interband_onset_eV": null, "reflectance_percent": {"450 nm": 43, "550 nm": 50, "633 nm": 54, "650 nm": 54}, "permittivity_at_633_nm": {"ε1": -0.76, "ε2": 20}, "interband_ε2": {"0.5 eV": 33, "0.75 eV": 27, "1 eV": 30, "1.25 eV": 27, "1.5 eV": 25, "2 eV": 19, "3 eV": 11, "5 eV": 8.4}, "plasmonic_quality_−ε1/ε2_at_633_nm": 0.04, "colour_CIELAB": {"L*": 76, "a*": 0, "b*": 8, "C*": 8}, "sunlight_absorbed_by_an_opaque_piece_percent": 47, "daylight_through_a_10_nm_film_percent": 28, "width_of_hyperbolic_range_eV": 0.0, "absorption_of_a_small_sphere_in_water_um2_per_um3": {"400 to 700 nm": 17, "700 to 1350 nm": 4.9}, "mean_interband_ε2_from_800_to_2500_nm": 28}, "structure": {"origin_choice": 2, "cell": {"a": 4.039, "c": 6.827}, "sites": [["Ce", "2c", 0.25, 0.25, 0.3171], ["Co", "2a", 0.75, 0.25, 0], ["Si", "2c", 0.25, 0.25, 0.831]], "relaxed_in": "r²SCAN", "starting_structure": "a calculated one from the Materials Project"}, "ground_state": {"method": "r²SCAN", "program": "dft", "energy_above_hull_meV_per_atom": 0, "magnetic_order": "ferrimagnetic"}, "notes_on_the_results": {"notes": ["The free electrons' plasma energy is 2.96 eV (3.3 across c and 2.3 along c). The plasmon is given for light polarised across c, where the crystal conducts best. That polarisation's ε₁ first rises through zero at 0.68 eV, but with an ε₂ of 36 that is too damped to count as a plasmon. The lowest zero that is sharp, or has little loss, is the plasmon at 15.13 eV.", "For light polarised across c, the ε₂ of the transitions between bands is already over 1 at 0.3 eV, the lowest energy that is looked at, so no onset is given. A clear window, in which it stays under 1 just above the plasmon, is looked for only where the plasmon lies under 5 eV.", "At 633 nm, by axis, ε is −1.6 + 22i across c and 0.94 + 17i along c. Depending on the polarisation, it reflects 56% across c and 50% along c, a contrast of 6 points.", "The absorption of a small sphere of it in water has no strong, clear peak between 0.5 and 5 eV, but rises to 50 μm² per μm³ by 5 eV. The sphere's plasmon needs ε₁ near −3.5 and a small ε₂.", "From 1.90 eV to 2.73 eV, ε₁ is negative for one polarisation and positive for another, and that is the widest of several such stretches. But to count as hyperbolic it has to be larger in size than ε₂ in both, and no such range is 0.05 eV wide. Within that stretch it comes nearest at 2.52 eV, where ε is −2.1 + 12i across c and 5.9 + 11i along c.", "The remaining notes are on the crystal's structure and ground state.", "Learned potentials relaxed some other structures of this formula and put them higher, and DFT didn't calculate them, so one may still be lower."]}, "run_times": {"this_property": ["r²SCAN single point with independent-particle optics (6 atoms, 720 k-points, 67 empty bands, spin-polarised): 20 min on 4 vCPUs (AMD EPYC)."]}}